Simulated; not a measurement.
{"formula": "Na3WO4Cl", "space_group": "P4/nmm", "property": "an insulator's gap by GW with its levels iterated, and r²SCAN's screening held", "method": {"name": "evGW₀, starting from the crystal as relaxed in r²SCAN", "program": "VASP 6.6.1; our DFT code", "as_run": ["evGW₀, by VASP on top of our DFT code's G₀W₀, on the structure that r²SCAN relaxed in our DFT code, without spin–orbit coupling or phonons. The levels in G are iterated, while the orbitals and the screening stay r²SCAN's."], "by_quantity": ["band gap, least direct gap: evGW₀"], "in_general": "The quasiparticle levels are put back into the Green's function until they reproduce themselves, while the orbitals and the screening stay r²SCAN's. That suits s and p semiconductors, and fails where r²SCAN's bands are poor. Spin–orbit coupling and phonons are left out. On nine simple solids it missed measured gaps, with phonons' effect removed, by 0.1 eV on average and 0.4 at worst. Our DFT code calculates the first step and VASP the further cycles. Our own scripts extrapolate the first step in plane waves and k-points, add the cycles' change, and interpolate onto denser bands."}, "notes": ["evGW₀, by VASP on top of our DFT code's G₀W₀, on the structure that r²SCAN relaxed in our DFT code, without spin–orbit coupling or phonons. The levels in G are iterated, while the orbitals and the screening stay r²SCAN's."], "structure": {"origin_choice": 2, "cell": {"a": 7.466, "c": 5.31}, "sites": [["Na", "2c", 0.25, 0.25, 0.3536], ["Na", "4d", 0, 0, 0], ["W", "2b", 0.75, 0.25, 0.5], ["O", "8i", 0.25, 0.5593, 0.298], ["Cl", "2c", 0.25, 0.25, 0.8386]], "relaxed_in": "r²SCAN", "starting_structure": "a measured one from the Crystallography Open Database"}, "values": {"band_gap_by_evGW₀_in_eV": 8.09, "least_direct_gap_by_evGW₀_in_eV": 8.11}, "notes_on_the_results": {"notes": ["Band gap by evGW₀: 8.09 eV, indirect, from A to Γ. The least direct gap is 8.11 eV, at Γ. Other k-points, in another valley or along a flat band, lie so near an edge in energy that whether the gap is direct is too close to tell. Taken at face value, the valence band is 0.02 eV lower at Z than at A.", "Between the two edge states r²SCAN gives a gap of 5.29 eV, one step of GW from it gives 7.71 and evGW₀ gives 8.09.", "One step keeps only the share Z of the correction, 0.78 at the top and 0.86 at the bottom, and iterating the levels restores part of the rest.", "Convergence: the first step is our DFT code's, extrapolated in its k-mesh and basis, with a remainder that is fitted to higher cutoffs in small cells. What the cycles add to it is VASP's, on 8 k-points with the screening cut off at 100 eV. The numerical error is about ±0.11 eV, its largest part from the first step's extrapolations.", "Spin–orbit coupling changes r²SCAN's gap by under 0.02 eV, which isn't included."], "on_the_method": {"caveats": ["The numerical error is about ±0.11 eV, its largest part from the first step's extrapolations."], "uncertainty_of_the_calculation": {"band gap": "0.11 eV"}}}, "run_times": {"this_calculation": ["Our DFT code, G₀W₀@r²SCAN quasiparticle energies with their ground state, 5 runs (18 atoms): from 16 s (2 k-points, 744 bands, 100 eV screening cutoff) to 72 s (16 k-points, 744 bands, 100 eV screening cutoff) on 4 vCPUs (Intel Xeon), summing to 3.6 min.", "Our DFT code, G₀W₀@r²SCAN quasiparticle energies with their ground state (18 atoms, 2 k-points, 2,903 bands, 260 eV screening cutoff): 85 s on 16 vCPUs (Intel Xeon).", "Our DFT code, r²SCAN single point with band energies (18 atoms, 45 k-points, bands at 2 k-points): 10 s on 4 vCPUs (Intel Xeon).", "Our DFT code, r²SCAN+SOC single point with band energies (18 atoms, 45 k-points, with a search for the band edges over many further k-points): 10 s on 16 vCPUs (Intel Xeon)."]}}